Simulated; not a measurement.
{"series": "Core levels after adsorption of EtSH on the bare (100) faces of cubic nitrides and carbides", "what_changes": "the compound", "about": "These values are gathered from the members' own records, and the series may have further members that aren't given here. A pair of members is compared in the methods that have both. The methods disagree on it if two put it in opposite orders, each by more than any stated margin, and it's otherwise too close to tell if one is within that margin. Signs are counted likewise. A percentage is null where the mean size is within the margin. Agreement between methods doesn't show that they're right.", "quantities": [{"quantity": "S 2p3/2 binding energy from the Fermi level, in eV", "methods_and_checks": ["Plane-wave PAW DFT in VASP 6.6.1, as the difference of total energies with and without a core hole, corrected on a surface for the hole's periodic images. Each functional takes the same structure, which r²SCAN+rVV10 in our DFT code relaxed, mostly from a learned potential's proposal. Each element's binding energies are tied to one measured line, so the functionals' agreement on their size shows little, and it's their changes between members that test them. The runs have a frozen core, and on our test molecules r²SCAN's 2p shifts of Al, Si, P and S were on average 6 to 7% larger than all-electron PySCF's, by up to 0.6 eV, and some metals' were off by as large a share or more. A small shift whose initial- and final-state parts nearly cancel can be off by a larger one. A member with unlike atoms of an element gives the sort that its note names. Unless the quantity names an element, that atom can be of another element from one member to the next, as the one that binds comes first. Outside metals each face has its own zero, its vacuum level, so a change of binding energy between faces includes that of their potentials, and spectra wouldn't show it as it stands. Members can differ in their site and coverage, and their own records have the known errors."], "members": [{"member": "bare TiN(100)", "note": "2p3/2 of S in EtSH, bonded to H and C, and to Ti of the surface; its sort is unchecked against measurements", "r²SCAN": 164.35, "RPBE": 164.24, "PBEsol": 164.27}, {"member": "bare cubic TaN(100), distorted", "note": "2p3/2 of S in EtSH, bonded to H and C, and to Ta of the surface; its own record has a doubt; its sort is unchecked against measurements. Here the slab is probably too thin or too distorted, so Ta's lines may be off by 0.8 eV, which can be most of a shift, and others are less sure.", "r²SCAN": 164.25, "RPBE": 164.19, "PBEsol": 164.18}], "agreement": {"margin": 0.1, "all methods": {"on_each_member's_sign": {"agree": 2, "disagree": 0}, "on_each_pair's_order": {"agree": 0, "disagree": 0, "too_close_to_tell": 1}}, "RPBE against r²SCAN": {"on_each_member's_sign": {"agree": 2, "disagree": 0}, "on_each_pair's_order": {"agree": 0, "disagree": 0, "too_close_to_tell": 1}, "mean_difference": -0.085, "mean_absolute_difference_as_percent_of_the_mean_size": 0.1, "mean_absolute_difference_in_changes_between_members_as_percent_of_their_mean_size": null}, "PBEsol against r²SCAN": {"on_each_member's_sign": {"agree": 2, "disagree": 0}, "on_each_pair's_order": {"agree": 0, "disagree": 0, "too_close_to_tell": 1}, "mean_difference": -0.075, "mean_absolute_difference_as_percent_of_the_mean_size": 0.0, "mean_absolute_difference_in_changes_between_members_as_percent_of_their_mean_size": null}}}, {"quantity": "shift from free EtSH's S bonded to H and C, in eV", "methods_and_checks": ["Plane-wave PAW DFT in VASP 6.6.1, as the difference of total energies with and without a core hole, corrected on a surface for the hole's periodic images. Each functional takes the same structure, which r²SCAN+rVV10 in our DFT code relaxed, mostly from a learned potential's proposal. Each element's binding energies are tied to one measured line, so the functionals' agreement on their size shows little, and it's their changes between members that test them. The runs have a frozen core, and on our test molecules r²SCAN's 2p shifts of Al, Si, P and S were on average 6 to 7% larger than all-electron PySCF's, by up to 0.6 eV, and some metals' were off by as large a share or more. A small shift whose initial- and final-state parts nearly cancel can be off by a larger one. A member with unlike atoms of an element gives the sort that its note names. Unless the quantity names an element, that atom can be of another element from one member to the next, as the one that binds comes first. Outside metals each face has its own zero, its vacuum level, so a change of binding energy between faces includes that of their potentials, and spectra wouldn't show it as it stands. Members can differ in their site and coverage, and their own records have the known errors."], "members": [{"member": "bare TiN(100)", "note": "2p3/2 of S in EtSH, bonded to H and C, and to Ti of the surface; counted from free EtSH's S bonded to H and C; its sort is unchecked against measurements", "r²SCAN": -2.12, "RPBE": -2.29, "PBEsol": -2.04}, {"member": "bare cubic TaN(100), distorted", "note": "2p3/2 of S in EtSH, bonded to H and C, and to Ta of the surface; counted from free EtSH's S bonded to H and C; its own record has a doubt; its sort is unchecked against measurements. Here the slab is probably too thin or too distorted, so Ta's lines may be off by 0.8 eV, which can be most of a shift, and others are less sure.", "r²SCAN": -1.64, "RPBE": -1.79, "PBEsol": -1.54}], "agreement": {"margin": 0.1, "all methods": {"on_each_member's_sign": {"agree": 2, "disagree": 0}, "on_each_pair's_order": {"agree": 1, "disagree": 0}}, "RPBE against r²SCAN": {"on_each_member's_sign": {"agree": 2, "disagree": 0}, "on_each_pair's_order": {"agree": 1, "disagree": 0}, "mean_difference": -0.16, "mean_absolute_difference_as_percent_of_the_mean_size": 8.5, "mean_absolute_difference_in_changes_between_members_as_percent_of_their_mean_size": 4.2}, "PBEsol against r²SCAN": {"on_each_member's_sign": {"agree": 2, "disagree": 0}, "on_each_pair's_order": {"agree": 1, "disagree": 0}, "mean_difference": 0.09, "mean_absolute_difference_as_percent_of_the_mean_size": 4.8, "mean_absolute_difference_in_changes_between_members_as_percent_of_their_mean_size": 4.2}}}, {"quantity": "C 1s binding energy from the Fermi level, in eV", "methods_and_checks": ["Plane-wave PAW DFT in VASP 6.6.1, as the difference of total energies with and without a core hole, corrected on a surface for the hole's periodic images. Each functional takes the same structure, which r²SCAN+rVV10 in our DFT code relaxed, mostly from a learned potential's proposal. Each element's binding energies are tied to one measured line, so the functionals' agreement on their size shows little, and it's their changes between members that test them. The runs have a frozen core, and on our test molecules r²SCAN's 2p shifts of Al, Si, P and S were on average 6 to 7% larger than all-electron PySCF's, by up to 0.6 eV, and some metals' were off by as large a share or more. A small shift whose initial- and final-state parts nearly cancel can be off by a larger one. A member with unlike atoms of an element gives the sort that its note names. Unless the quantity names an element, that atom can be of another element from one member to the next, as the one that binds comes first. Outside metals each face has its own zero, its vacuum level, so a change of binding energy between faces includes that of their potentials, and spectra wouldn't show it as it stands. Members can differ in their site and coverage, and their own records have the known errors."], "members": [{"member": "bare TiN(100)", "note": "1s of C in EtSH, bonded to 2 H, C and S; its own record has a doubt; its sort is unchecked against measurements. With a hole in every cell the work function is under 2 eV, so the species probably draws too many electrons.", "r²SCAN": 286.56, "RPBE": 286.42, "PBEsol": 286.44}, {"member": "bare cubic TaN(100), distorted", "note": "1s of C in EtSH, bonded to 2 H, C and S; its own record has a doubt; its sort is unchecked against measurements. Here the slab is probably too thin or too distorted, so Ta's lines may be off by 0.8 eV, which can be most of a shift, and others are less sure.", "r²SCAN": 286.31, "RPBE": 286.19, "PBEsol": 286.17}], "agreement": {"margin": 0.1, "all methods": {"on_each_member's_sign": {"agree": 2, "disagree": 0}, "on_each_pair's_order": {"agree": 1, "disagree": 0}}, "RPBE against r²SCAN": {"on_each_member's_sign": {"agree": 2, "disagree": 0}, "on_each_pair's_order": {"agree": 1, "disagree": 0}, "mean_difference": -0.13, "mean_absolute_difference_as_percent_of_the_mean_size": 0.0, "mean_absolute_difference_in_changes_between_members_as_percent_of_their_mean_size": 8.0}, "PBEsol against r²SCAN": {"on_each_member's_sign": {"agree": 2, "disagree": 0}, "on_each_pair's_order": {"agree": 1, "disagree": 0}, "mean_difference": -0.13, "mean_absolute_difference_as_percent_of_the_mean_size": 0.0, "mean_absolute_difference_in_changes_between_members_as_percent_of_their_mean_size": 8.0}}}, {"quantity": "shift from free EtSH's C bonded to 2 H, C and S, in eV", "methods_and_checks": ["Plane-wave PAW DFT in VASP 6.6.1, as the difference of total energies with and without a core hole, corrected on a surface for the hole's periodic images. Each functional takes the same structure, which r²SCAN+rVV10 in our DFT code relaxed, mostly from a learned potential's proposal. Each element's binding energies are tied to one measured line, so the functionals' agreement on their size shows little, and it's their changes between members that test them. The runs have a frozen core, and on our test molecules r²SCAN's 2p shifts of Al, Si, P and S were on average 6 to 7% larger than all-electron PySCF's, by up to 0.6 eV, and some metals' were off by as large a share or more. A small shift whose initial- and final-state parts nearly cancel can be off by a larger one. A member with unlike atoms of an element gives the sort that its note names. Unless the quantity names an element, that atom can be of another element from one member to the next, as the one that binds comes first. Outside metals each face has its own zero, its vacuum level, so a change of binding energy between faces includes that of their potentials, and spectra wouldn't show it as it stands. Members can differ in their site and coverage, and their own records have the known errors."], "members": [{"member": "bare TiN(100)", "note": "1s of C in EtSH, bonded to 2 H, C and S; counted from free EtSH's C bonded to 2 H, C and S; its own record has a doubt; its sort is unchecked against measurements. With a hole in every cell the work function is under 2 eV, so the species probably draws too many electrons.", "r²SCAN": -2.28, "RPBE": -2.42, "PBEsol": -2.24}, {"member": "bare cubic TaN(100), distorted", "note": "1s of C in EtSH, bonded to 2 H, C and S; counted from free EtSH's C bonded to 2 H, C and S; its own record has a doubt; its sort is unchecked against measurements. Here the slab is probably too thin or too distorted, so Ta's lines may be off by 0.8 eV, which can be most of a shift, and others are less sure.", "r²SCAN": -1.95, "RPBE": -2.1, "PBEsol": -1.93}], "agreement": {"margin": 0.1, "all methods": {"on_each_member's_sign": {"agree": 2, "disagree": 0}, "on_each_pair's_order": {"agree": 1, "disagree": 0}}, "RPBE against r²SCAN": {"on_each_member's_sign": {"agree": 2, "disagree": 0}, "on_each_pair's_order": {"agree": 1, "disagree": 0}, "mean_difference": -0.145, "mean_absolute_difference_as_percent_of_the_mean_size": 6.9, "mean_absolute_difference_in_changes_between_members_as_percent_of_their_mean_size": 3.0}, "PBEsol against r²SCAN": {"on_each_member's_sign": {"agree": 2, "disagree": 0}, "on_each_pair's_order": {"agree": 1, "disagree": 0}, "mean_difference": 0.03, "mean_absolute_difference_as_percent_of_the_mean_size": 1.4, "mean_absolute_difference_in_changes_between_members_as_percent_of_their_mean_size": 6.1}}}, {"quantity": "shift from free EtSH's C bonded to 3 H and C, in eV", "methods_and_checks": ["Plane-wave PAW DFT in VASP 6.6.1, as the difference of total energies with and without a core hole, corrected on a surface for the hole's periodic images. Each functional takes the same structure, which r²SCAN+rVV10 in our DFT code relaxed, mostly from a learned potential's proposal. Each element's binding energies are tied to one measured line, so the functionals' agreement on their size shows little, and it's their changes between members that test them. The runs have a frozen core, and on our test molecules r²SCAN's 2p shifts of Al, Si, P and S were on average 6 to 7% larger than all-electron PySCF's, by up to 0.6 eV, and some metals' were off by as large a share or more. A small shift whose initial- and final-state parts nearly cancel can be off by a larger one. A member with unlike atoms of an element gives the sort that its note names. Unless the quantity names an element, that atom can be of another element from one member to the next, as the one that binds comes first. Outside metals each face has its own zero, its vacuum level, so a change of binding energy between faces includes that of their potentials, and spectra wouldn't show it as it stands. Members can differ in their site and coverage, and their own records have the known errors."], "members": [{"member": "bare TiN(100)", "note": "1s of C in EtSH, bonded to 3 H and C; counted from free EtSH's C bonded to 3 H and C; its own record has a doubt; its sort is unchecked against measurements. With a hole in every cell the work function is under 2 eV, so the species probably draws too many electrons.", "r²SCAN": -1.66, "RPBE": -1.86, "PBEsol": -1.69}, {"member": "bare cubic TaN(100), distorted", "note": "1s of C in EtSH, bonded to 3 H and C; counted from free EtSH's C bonded to 3 H and C; its own record has a doubt; its sort is unchecked against measurements. Here the slab is probably too thin or too distorted, so Ta's lines may be off by 0.8 eV, which can be most of a shift, and others are less sure.", "r²SCAN": -0.93, "RPBE": -1.16, "PBEsol": -0.96}], "agreement": {"margin": 0.1, "all methods": {"on_each_member's_sign": {"agree": 2, "disagree": 0}, "on_each_pair's_order": {"agree": 1, "disagree": 0}}, "RPBE against r²SCAN": {"on_each_member's_sign": {"agree": 2, "disagree": 0}, "on_each_pair's_order": {"agree": 1, "disagree": 0}, "mean_difference": -0.215, "mean_absolute_difference_as_percent_of_the_mean_size": 16.6, "mean_absolute_difference_in_changes_between_members_as_percent_of_their_mean_size": 4.1}, "PBEsol against r²SCAN": {"on_each_member's_sign": {"agree": 2, "disagree": 0}, "on_each_pair's_order": {"agree": 1, "disagree": 0}, "mean_difference": -0.03, "mean_absolute_difference_as_percent_of_the_mean_size": 2.3, "mean_absolute_difference_in_changes_between_members_as_percent_of_their_mean_size": 0.0}}}, {"quantity": "shift from the substrate's own line, of a surface atom that the species has changed, in eV", "methods_and_checks": ["Plane-wave PAW DFT in VASP 6.6.1, as the difference of total energies with and without a core hole, corrected on a surface for the hole's periodic images. Each functional takes the same structure, which r²SCAN+rVV10 in our DFT code relaxed, mostly from a learned potential's proposal. Each element's binding energies are tied to one measured line, so the functionals' agreement on their size shows little, and it's their changes between members that test them. The runs have a frozen core, and on our test molecules r²SCAN's 2p shifts of Al, Si, P and S were on average 6 to 7% larger than all-electron PySCF's, by up to 0.6 eV, and some metals' were off by as large a share or more. A small shift whose initial- and final-state parts nearly cancel can be off by a larger one. A member with unlike atoms of an element gives the sort that its note names. Unless the quantity names an element, that atom can be of another element from one member to the next, as the one that binds comes first. Outside metals each face has its own zero, its vacuum level, so a change of binding energy between faces includes that of their potentials, and spectra wouldn't show it as it stands. Members can differ in their site and coverage, and their own records have the known errors."], "members": [{"member": "bare TiN(100)", "note": "2p3/2 of surface Ti bonded to 5 N, and to S of the species; its sort is unchecked against measurements", "r²SCAN": 0.08, "RPBE": 0.05, "PBEsol": 0.05}, {"member": "bare cubic TaN(100), distorted", "note": "4f7/2 of surface Ta bonded to 5 N, and to S of the species; its own record has a doubt; its sort is unchecked against measurements. Here the slab is probably too thin or too distorted, so Ta's lines may be off by 0.8 eV, which can be most of a shift, and others are less sure.", "r²SCAN": -0.13, "RPBE": -0.16, "PBEsol": -0.17}], "agreement": {"margin": 0.1, "all methods": {"on_each_member's_sign": {"agree": 1, "disagree": 0, "too_close_to_tell": 1}, "on_each_pair's_order": {"agree": 1, "disagree": 0}}, "RPBE against r²SCAN": {"on_each_member's_sign": {"agree": 1, "disagree": 0, "too_close_to_tell": 1}, "on_each_pair's_order": {"agree": 1, "disagree": 0}, "mean_difference": -0.03, "mean_absolute_difference_as_percent_of_the_mean_size": 28.6, "mean_absolute_difference_in_changes_between_members_as_percent_of_their_mean_size": 0.0}, "PBEsol against r²SCAN": {"on_each_member's_sign": {"agree": 1, "disagree": 0, "too_close_to_tell": 1}, "on_each_pair's_order": {"agree": 1, "disagree": 0}, "mean_difference": -0.035, "mean_absolute_difference_as_percent_of_the_mean_size": 33.3, "mean_absolute_difference_in_changes_between_members_as_percent_of_their_mean_size": 4.8}}}]}